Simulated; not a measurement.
{"formula": "Mn2TiGe", "space_group": "Fm-3m", "property": "magnetic ground state among collinear orders", "method": {"name": "r²SCAN", "program": "dft", "known_error": "On metals of V to Ni other than oxides and halides in our tests, it told rightly whether a magnet has a net moment or is an antiferromagnet in 82 of 96, made strong magnets' net moments 14% too large on average, and gave moments to 13 of 22 that have no magnetic order. Its competing phases and elements may have used any of our builds. Put on one zero, their energies agreed within 0.13 meV per atom in nine of ten, but about one magnetic run in fifty ended in another state."}, "notes": ["The moments are spins alone, and a site's is that within a sphere whose radius is about 0.4 of its atom's shortest bond.", "Moments that are too large can reverse the polarisation's sign, as they do in iron.", "In our tests r²SCAN made most magnetic metals' net moments too large, a few by over half. A weak moment can be several times too large, and even a large one may not be real.", "r²SCAN's large moments on Mn made several metals' volumes over 5% too large in our tests."], "caution": "Some of these results are doubtful; see the notes after them.", "structure": {"cell": {"a": 6.075}, "sites": [["Mn", "8c", 0.25, 0.25, 0.25], ["Ti", "4a", 0, 0, 0], ["Ge", "4b", 0.5, 0.5, 0.5]], "relaxed_in": "r²SCAN", "starting_structure": "a calculated one from the Alexandria database"}, "values": {"magnetic_order": "ferrimagnetic", "kind_of_order_is_decided_in_this_method": true, "net_moment_μB_per_formula_unit": 4.81, "magnetisation_T": 1.0, "site_moments_μB": {"Mn": 3.16, "Ti": -1.19, "Ge": -0.05}, "spin_polarisation_at_fermi_level_percent": -15, "list_of_orders": [{"order": "the ground state's order (spins opposed in all of the Mn–Ti pairs at 2.63 Å and none of the Mn–Mn pairs at 3.04 Å)", "energy_meV_per_magnetic_atom": 0}, {"order": "spins opposed in 2/3 of the Mn–Mn pairs at 3.04 Å (no moment on Ti)", "energy_meV_per_magnetic_atom": 131}, {"order": "spins opposed in 3/4 of the Mn–Ti pairs at 2.63 Å and half of the Mn–Mn pairs at 3.04 Å (0.8 μB on Ti)", "energy_meV_per_magnetic_atom": 160}]}, "ground_state": {"method": "r²SCAN", "program": "dft", "energy_above_hull_meV_per_atom": 160}, "notes_on_the_results": {"notes": ["By their coarse meshes of k-points, the list's energies can be several meV off.", "The polarisation is averaged over about 0.1 eV, and is negative since it favours the minority spin.", "This is the lowest state found from eight collinear starts. The list's distances and energies, per Mn, are from rougher runs with fewer k-points, on the structure relaxed from parallel spins. Some spins of a parallel start turned over by themselves, so there is no relaxed parallel state to compare with. One of the rougher runs did end with its spins parallel on Mn with Ti opposed (0.4 to 2.8 μB on Mn and 0.8 μB on Ti), at +284 on the list's scale. The list leaves out further states, from +230 up."]}}